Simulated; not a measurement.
{"series": "AlClI*, on the clean faces of conductors", "what_changes": "the face", "about": "These values are gathered from the members' own records, and the series may have further members that aren't given here. A pair of members is compared in the methods that have both. The methods disagree on it if two put it in opposite orders, each by more than any stated margin, and it's otherwise too close to tell if one is within that margin. Signs are counted likewise. A percentage is null where the mean size is within the margin. Agreement between methods doesn't show that they're right.", "quantities": [{"quantity": "the energy of Al(solid) + HCl(g) + HI(g) → AlClI* + H2(g), in eV", "methods_and_checks": ["Plane-wave PAW DFT. rev-vdW-DF2 made the structures and vibrations, from starts that learned potentials proposed, and r²SCAN+rVV10, optB88-vdW and RPBE are single points on those structures. optB88-vdW is close kin to rev-vdW-DF2, so their agreement shows little, and RPBE has no dispersion, so it binds large fragments too weakly. A star marks what is adsorbed. Each fragment is alone in its cell on a clean face, where a film that grows is crowded and rough. Energies are electronic, with no zero-point energy unless they say so. Against 9 binding energies of H, O and small molecules on Ru, Rh and Ir, derived from measurements, the mean absolute error was 0.33 eV (29% of the mean size) in rev-vdW-DF2, 0.49 (43%) in r²SCAN+rVV10, 0.33 (29%) in optB88-vdW and 0.29 (25%) in RPBE. In rev-vdW-DF2, all of them were too strong. RPBE's error is mostly that of NH₃ and two alkanes, which it binds too weakly or not at all. In rev-vdW-DF2, 7 differences between them of over 0.2 eV (0.61 on average) were 25% off, and 100% had the right sign. So rev-vdW-DF2 missed our pass mark (0.2 eV and 25%, with differences under 50% off and 85% right in sign). Trends between faces are barely tested. No measured case had a halogen, a precursor or a large ligand, or was on Mo or a compound. In all 26 whole reactions that were checked against tabulated enthalpies (of metal halides, carbonyls and RuO₄), all four methods put the way from the gaseous precursor to the film too far uphill, by a mean 1.6 to 1.9 eV a molecule (47% to 57% of the mean size). Their spread doesn't show this error, and how it's shared among the steps is unknown."], "members": [{"member": "Al₃Sc(111)", "rev-vdW-DF2": -3.32, "r²SCAN+rVV10": -3.44, "optB88-vdW": -3.53, "RPBE": -2.68}, {"member": "Al₃Ta(110)", "rev-vdW-DF2": -3.28, "r²SCAN+rVV10": -3.41, "optB88-vdW": -3.43, "RPBE": -2.63}, {"member": "Al₃Ti(110)", "rev-vdW-DF2": -3.52, "r²SCAN+rVV10": -3.64, "optB88-vdW": -3.67, "RPBE": -2.87}, {"member": "CoAl(110)", "note": "It is 0.52 eV higher in rev-vdW-DF2 in the lowest pose found with no bond past the usual limit. In DFT 1 of its 6 starts didn't stay whole, and the lowest of those became AlCl* + I*, so this minimum may be a high and short-lived one, whose energy is no guide to how strongly the face binds it.", "rev-vdW-DF2": -4.62, "r²SCAN+rVV10": -4.99, "optB88-vdW": -4.7, "RPBE": -3.76}, {"member": "D0₂₃-ZrAl₃(110)", "rev-vdW-DF2": -3.49, "r²SCAN+rVV10": -3.6, "optB88-vdW": -3.64, "RPBE": -2.88}, {"member": "IrAl(110)", "note": "In DFT 1 of its 6 starts didn't stay whole, and the lowest of those became AlCl* + I*, so this minimum may be a high and short-lived one, whose energy is no guide to how strongly the face binds it.", "rev-vdW-DF2": -4.24, "r²SCAN+rVV10": -4.55, "optB88-vdW": -4.38, "RPBE": -3.47}, {"member": "NiAl(100)", "note": "In DFT 1 of its 5 starts didn't stay whole, and the lowest of those became AlCl* + I*, so this minimum may be a high and short-lived one, whose energy is no guide to how strongly the face binds it.", "rev-vdW-DF2": -3.82, "r²SCAN+rVV10": -3.92, "optB88-vdW": -4.05, "RPBE": -3.21}, {"member": "NiAl(110)", "note": "In DFT 1 of its 5 starts didn't stay whole, and the lowest of those became AlCl* + I*, so this minimum may be a high and short-lived one, whose energy is no guide to how strongly the face binds it.", "rev-vdW-DF2": -3.41, "r²SCAN+rVV10": -3.64, "optB88-vdW": -3.6, "RPBE": -2.72}, {"member": "Ni₂Al₃(10-11)", "rev-vdW-DF2": -3.5, "r²SCAN+rVV10": -3.52, "optB88-vdW": -3.77, "RPBE": -3.0}, {"member": "RhAl(110)", "note": "It has a pose 0.38 eV lower in rev-vdW-DF2 that counts as broken, though its Al–I distance is only 3.52 Å, so its energy depends on where a bond is taken to end. In DFT 3 of its 6 starts didn't stay whole, and the lowest of those became AlCl* + I*, so this minimum may be a high and short-lived one, whose energy is no guide to how strongly the face binds it.", "rev-vdW-DF2": -4.0, "r²SCAN+rVV10": -4.27, "optB88-vdW": -4.17, "RPBE": -3.26}, {"member": "γ-TiAl(110)", "rev-vdW-DF2": -3.56, "r²SCAN+rVV10": -3.74, "optB88-vdW": -3.73, "RPBE": -2.96}, {"member": "η₂-CuAl(001)", "rev-vdW-DF2": -3.35, "r²SCAN+rVV10": -3.46, "optB88-vdW": -3.58, "RPBE": -2.56}, {"member": "θ-CuAl₂(001)", "rev-vdW-DF2": -3.18, "r²SCAN+rVV10": -3.25, "optB88-vdW": -3.48, "RPBE": -2.64}, {"member": "θ-CuAl₂(101)", "rev-vdW-DF2": -3.04, "r²SCAN+rVV10": -3.25, "optB88-vdW": -3.25, "RPBE": -2.44}], "agreement": {"margin": 0.05, "all methods but RPBE": {"on_each_member's_sign": {"agree": 14, "disagree": 0}, "on_each_pair's_order": {"agree": 76, "disagree": 3, "too_close_to_tell": 12}}, "all methods": {"on_each_member's_sign": {"agree": 14, "disagree": 0}, "on_each_pair's_order": {"agree": 73, "disagree": 5, "too_close_to_tell": 13}}, "r²SCAN+rVV10 against rev-vdW-DF2": {"on_each_member's_sign": {"agree": 14, "disagree": 0}, "on_each_pair's_order": {"agree": 80, "disagree": 1, "too_close_to_tell": 10}, "mean_difference": -0.168, "mean_absolute_difference_as_percent_of_the_mean_size": 4.7, "mean_absolute_difference_in_changes_between_members_as_percent_of_their_mean_size": 23.5}, "optB88-vdW against rev-vdW-DF2": {"on_each_member's_sign": {"agree": 14, "disagree": 0}, "on_each_pair's_order": {"agree": 80, "disagree": 0, "too_close_to_tell": 11}, "mean_difference": -0.189, "mean_absolute_difference_as_percent_of_the_mean_size": 5.3, "mean_absolute_difference_in_changes_between_members_as_percent_of_their_mean_size": 13.8}, "RPBE against rev-vdW-DF2": {"on_each_member's_sign": {"agree": 14, "disagree": 0}, "on_each_pair's_order": {"agree": 78, "disagree": 2, "too_close_to_tell": 11}, "mean_difference": 0.661, "mean_absolute_difference_as_percent_of_the_mean_size": 18.4, "mean_absolute_difference_in_changes_between_members_as_percent_of_their_mean_size": 24.0}}}]}